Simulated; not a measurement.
{"material": "amorphous Ge₂₈S₅₂Se₂₀", "family": "infrared chalcogenide glasses", "design": {"base": "S", "second": "Ge", "second_percent": 28, "third": "Se", "third_percent": 20, "fourth": null, "fourth_percent": 0}, "nominal_atomic_percent": {"Ge": 28.0, "S": 52.0, "Se": 20.0}, "method": "One cell of this glass, which learned potentials quenched from the melt and DFT then relaxed. One cell's values scatter about the glass's. The melts were cooled under a load, which was chosen to bring six trial glasses near their measured densities. So fast a quench leaves more disorder than a real glass has, and the composition may really crystallise or unmix. VASP then calculated the cells in r²SCAN+rVV10 at one k-point, without spin. A cell counts as relaxed if no force is over 0.15 eV/Å. A learned potential proposes how the ions follow a strain or a field, and directions in which it slides are pinned. That can leave one cell's modulus a fifth too high. The moduli are Voigt's averages, an upper bound. Neighbours are counted within 0.4 Å of the sum of their covalent radii but not across four-membered rings, and their means are over the atoms. The mean bond length averages each kind of bond's median. The formation energy is from the elements' crystals and molecules, whose runs had their own cutoff and k-meshes, with no correction. The electrons' responses are plain r²SCAN's. The spectrum is of independent electrons on a finer mesh, with the empty bands raised by HSE06's shift. Tauc's line is fitted where α is 100,000 to 400,000 per cm. The index is at 1550 nm, from that spectrum alone. The index leaves out the defects' absorption, below the Tauc gap or under 0.25 eV in r²SCAN. A nearly gapless cell's index can be a fifth from the others'.", "check_against_measurements": {"summary": "Against measurements on chalcogenide films and glasses, this method's mean error, and its root-mean-square error in a change, were: density 3% low and 4% (32 cases, and 1 with no value); Young's modulus 14% low and 20% (32 cases); index 7% high and 11% (18 cases); dielectric constant κ 4% high and 24% (8 cases, and 2 with no value); Tauc gap 22% low and 29% (27 cases). Over amorphous materials of all sorts, they were 1% high and 2% for 50 bond lengths, and 1% high and 13% for 53 coordination numbers. Between like materials the Tauc gap did no better than predicting no change. There were too few cases to judge dielectric constant κ. No formation energy or thermal conductivity was compared.", "properties": {"density": {"bar": "met", "least_change_taken_as_resolved": "10%"}, "Young's modulus": {"bar": "missed, with an error in a change of 20%, against a bar of 13% and 44% for predicting no change", "least_change_taken_as_resolved": "22%"}, "refractive index": {"bar": "missed, with an error in a change of 11%, against a bar of 3.5% and 22% for predicting no change", "least_change_taken_as_resolved": "13%"}, "mean bond length": {"bar": "missed, with an error in a change of 2.7% among films, against a bar of 2% and 22% for predicting no change", "least_change_taken_as_resolved": "4%"}, "mean coordination number": {"bar": "missed, with an error in a change of 13% (15% among films), against a bar of 10% and 69% for predicting no change", "least_change_taken_as_resolved": "17%"}}, "failed": {"Tauc gap, between like materials": "an error in a change of 29%, against a bar of 9% and 24% for predicting no change"}}, "atoms_in_the_cell": {"Ge": 28, "S": 52, "Se": 20}, "density_g_per_cm3": 2.965, "youngs_modulus_gpa": 12.558, "mean_coordination": 2.56, "mean_bond_length_angstrom": 2.257, "formation_energy_ev_per_atom": -0.225, "static_dielectric_constant": 5.814, "refractive_index": 2.108, "tauc_gap_ev": 2.266, "bulk_modulus_gpa": 7.158, "shear_modulus_gpa": 5.2, "electronic_dielectric_constant": 4.453, "hse06_gap_between_levels_at_gamma_ev": 2.696, "failures": [], "structure_from_the_learned_potential": {"cubic_cell_side_angstrom": 14.325, "positions_angstrom": {"Ge": [[6.513, 1.424, 7.955], [6.599, 10.465, 3.257], [11.059, 0.812, 11.157], [9.157, 6.208, 10.149], [13.295, 5.83, 0.451], [10.794, 9.236, 10.182], [0.143, 2.187, 5.808], [13.594, 5.387, 5.051], [2.942, 2.404, 8.068], [11.834, 3.172, 13.451], [12.111, 8.313, 4.968], [4.897, 5.63, 3.182], [1.047, 4.256, 12.068], [9.127, 8.144, 12.952], [0.739, 14.164, 7.332], [11.707, 6.785, 7.967], [6.167, 12.552, 10.394], [4.701, 12.271, 13.48], [14.234, 0.876, 12.415], [6.957, 7.593, 1.13], [7.245, 13.38, 2.94], [9.89, 12.555, 10.348], [13.458, 10.378, 2.771], [2.083, 13.217, 14.284], [2.503, 4.955, 0.792], [13.935, 13.207, 2.449], [4.896, 8.278, 5.575], [1.173, 8.188, 4.307]], "S": [[10.159, 2.635, 12.064], [14.063, 8.924, 5.85], [10.714, 13.254, 12.312], [1.415, 0.42, 5.253], [13.193, 4.752, 12.392], [7.985, 0.627, 4.365], [7.189, 13.666, 7.453], [4.144, 3.415, 0.83], [7.243, 5.048, 10.124], [1.15, 10.217, 10.5], [7.038, 5.963, 2.618], [6.876, 9.188, 5.043], [8.926, 8.301, 9.378], [9.175, 1.742, 3.067], [0.293, 11.794, 4.032], [10.614, 8.171, 6.589], [13.159, 1.226, 10.518], [8.022, 11.339, 10.512], [11.243, 11.186, 9.222], [4.417, 6.921, 8.599], [3.902, 0.009, 13.617], [13.207, 1.079, 7.273], [5.633, 9.327, 1.61], [13.067, 11.704, 1.026], [7.03, 4.714, 8.122], [5.372, 12.331, 3.559], [3.078, 11.244, 0.318], [13.174, 3.287, 4.407], [9.791, 6.127, 12.274], [5.364, 8.554, 7.751], [12.881, 1.333, 14.118], [9.11, 8.144, 0.854], [5.567, 1.491, 10.015], [3.279, 3.96, 9.696], [0.469, 11.967, 7.512], [9.979, 0.199, 9.299], [2.335, 5.785, 13.049], [1.337, 4.641, 9.868], [2.122, 0.534, 8.951], [10.533, 5.099, 8.811], [13.473, 5.629, 7.28], [4.75, 6.063, 5.364], [12.53, 7.936, 9.708], [12.079, 6.402, 3.822], [6.704, 0.27, 11.185], [1.303, 0.098, 1.655], [0.418, 8.645, 2.242], [11.439, 9.844, 3.542], [4.589, 11.379, 11.427], [3.459, 6.714, 1.862], [10.683, 9.636, 12.387], [1.357, 5.994, 4.466]], "Se": [[5.379, 12.635, 8.16], [1.906, 2.125, 12.498], [8.289, 2.958, 7.636], [3.107, 9.551, 4.681], [6.915, 8.671, 12.246], [2.096, 11.429, 8.943], [1.675, 3.756, 6.629], [3.585, 7.62, 10.477], [1.338, 8.092, 9.929], [7.184, 0.031, 0.757], [8.681, 11.501, 2.892], [4.348, 3.324, 3.029], [10.515, 0.394, 2.014], [11.213, 4.442, 0.935], [6.053, 6.832, 13.413], [4.74, 2.108, 6.569], [12.292, 0.131, 3.619], [7.015, 12.279, 14.039], [0.52, 12.942, 12.53], [0.452, 4.107, 1.461]]}}, "structure_relaxed_by_dft": {"cubic_cell_side_angstrom": 14.353, "positions_angstrom": {"Ge": [[6.547, 1.428, 7.987], [6.557, 10.51, 3.178], [11.091, 0.8, 11.196], [9.172, 6.218, 10.166], [13.318, 5.84, 0.443], [10.789, 9.248, 10.213], [0.156, 2.169, 5.845], [13.645, 5.408, 5.092], [2.952, 2.375, 8.124], [11.881, 3.168, 13.48], [12.142, 8.338, 4.982], [4.861, 5.663, 3.192], [1.054, 4.247, 12.074], [9.093, 8.163, 12.966], [0.776, 14.138, 7.346], [11.741, 6.812, 7.999], [6.147, 12.589, 10.419], [4.719, 12.28, 13.539], [14.285, 0.882, 12.456], [6.905, 7.596, 1.103], [7.274, 13.416, 2.849], [9.884, 12.574, 10.378], [13.494, 10.403, 2.776], [2.101, 13.255, 0.003], [2.486, 4.952, 0.802], [13.96, 13.26, 2.492], [4.898, 8.323, 5.581], [1.18, 8.201, 4.308]], "S": [[10.193, 2.627, 12.11], [14.101, 8.949, 5.858], [10.727, 13.271, 12.346], [1.445, 0.409, 5.271], [13.21, 4.736, 12.39], [7.975, 0.647, 4.292], [7.218, 13.692, 7.491], [4.118, 3.4, 0.873], [7.261, 5.048, 10.148], [1.142, 10.225, 10.538], [6.999, 5.96, 2.594], [6.848, 9.269, 4.996], [8.92, 8.31, 9.391], [9.179, 1.72, 2.977], [0.282, 11.818, 4.065], [10.647, 8.195, 6.616], [13.202, 1.204, 10.55], [8.012, 11.359, 10.467], [11.25, 11.2, 9.255], [4.502, 6.97, 8.62], [3.955, 0.006, 13.745], [13.255, 1.035, 7.298], [5.574, 9.338, 1.562], [13.102, 11.764, 1.045], [7.023, 4.709, 8.15], [5.355, 12.407, 3.418], [3.057, 11.256, 0.331], [13.213, 3.301, 4.457], [9.788, 6.142, 12.307], [5.388, 8.621, 7.752], [12.938, 1.335, 14.166], [9.07, 8.141, 0.849], [5.619, 1.522, 10.055], [3.296, 3.98, 9.715], [0.635, 11.923, 7.473], [9.992, 0.199, 9.336], [2.307, 5.797, 13.087], [1.366, 4.667, 9.878], [2.141, 0.485, 8.994], [10.558, 5.114, 8.82], [13.539, 5.694, 7.322], [4.724, 6.106, 5.382], [12.543, 7.952, 9.767], [12.126, 6.415, 3.846], [6.731, 0.266, 11.212], [1.309, 0.118, 1.696], [0.417, 8.66, 2.235], [11.464, 9.859, 3.534], [4.552, 11.427, 11.463], [3.425, 6.741, 1.859], [10.647, 9.67, 12.414], [1.386, 6.007, 4.508]], "Se": [[5.383, 12.682, 8.177], [1.935, 2.129, 12.51], [8.311, 2.972, 7.644], [3.095, 9.58, 4.678], [6.881, 8.692, 12.253], [2.149, 11.473, 9.059], [1.696, 3.734, 6.666], [3.633, 7.632, 10.488], [1.373, 8.102, 9.967], [7.317, 0.005, 0.643], [8.673, 11.512, 2.853], [4.298, 3.352, 3.074], [10.545, 0.348, 2.004], [11.246, 4.437, 0.938], [6.01, 6.837, 13.401], [4.749, 2.078, 6.613], [12.312, 0.161, 3.643], [7.053, 12.265, 14.001], [0.567, 12.982, 12.572], [0.428, 4.123, 1.481]]}}, "run_times": ["melt and quench on a learned NEP in LAMMPS, and an anneal on PET-MAD-S 1.6, 6 runs (100 atoms): 1,096 to 1,545 s each on 4 vCPUs (AMD EPYC).", "r²SCAN+rVV10 relaxation in VASP, 6 runs (100 atoms): 258 to 1,196 s each on 16 vCPUs (AMD EPYC, Intel Xeon).", "r²SCAN response to a field in VASP, 4 runs (100 atoms): 1,238 to 3,113 s each on 16 vCPUs (AMD EPYC, Intel Xeon).", "r²SCAN+rVV10 force constants in VASP, 4 runs (100 atoms): 460 to 1,456 s each on 16 vCPUs (AMD EPYC, Intel Xeon).", "r²SCAN+rVV10 elastic constants in VASP, 6 runs (100 atoms): 775 to 1,374 s each on 16 vCPUs (AMD EPYC, Intel Xeon).", "HSE06 levels in VASP, 4 runs (100 atoms): 206 to 233 s each on 16 vCPUs (AMD EPYC, Intel Xeon).", "r²SCAN optical spectrum in VASP, 4 runs (100 atoms): 501 to 783 s each on 16 vCPUs (AMD EPYC, Intel Xeon)."]}